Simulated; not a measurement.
{"formula": "AgGa2O2(PO4)", "space_group": "C2/c", "property": "elastic stiffness", "method": {"name": "r²SCAN, from the stresses under small strains with the atoms relaxed, at 0 K", "program": "dft", "known_error": "In our tests of r²SCAN on semiconductors and insulators without moments, the bulk modulus was typically 6% from the measured one (167 crystals), and the shear modulus 4%, mostly too high (57)."}, "notes": ["The remaining notes are on the crystal's structure and ground state.", "r²SCAN puts Cu's and Ag's filled d levels too high, so such a compound's gap is typically 0.8 to 1.5 eV too narrow, and can close."], "caution": "Some of these results are doubtful; see the notes after them.", "values": {"bulk_modulus_GPa": null, "shear_modulus_GPa": null, "young_modulus_GPa": null, "poisson_ratio": null, "elastically_stable": null, "elastic_constants_GPa": null, "density_g_per_cm3": 4.9}, "structure": {"cell": {"a": 8.742, "b": 11.152, "c": 5.715, "beta": 114.52}, "sites": [["Ag", "4e", 0, 0.099, 0.25], ["Ga", "8f", 0.1313, 0.4197, 0.153], ["P", "4e", 0, 0.8052, 0.25], ["O", "8f", 0.0889, 0.2676, 0.9956], ["O", "8f", 0.1264, 0.1104, 0.7052], ["O", "8f", 0.1266, 0.4418, 0.4725]], "relaxed_in": "r²SCAN", "starting_structure": "a calculated one from the Alexandria database"}, "ground_state": {"method": "r²SCAN", "program": "dft", "energy_above_hull_meV_per_atom": 75, "magnetic_order": "none"}, "notes_on_the_results": {"notes": ["A strain of about 1% moves atoms by up to 0.38 Å, too far for the stresses to be taken as linear in it, so there are no reliable elastic constants. The crystal is very soft along that motion, or unstable. Atoms of the site Ag move furthest, one of them roughly along a, under the strain ε₂ = −1%, ε₄ = +1.5% (x along a and y in the plane of a and b).", "A linear fit to the stresses all the same gives, in GPa, C₁₁ = 215, C₁₂ = 76.3, C₁₃ = 74.8, C₂₂ = 96.4, C₂₃ = 81.2, C₃₃ = 136, C₄₄ = 23.0, C₅₅ = 47.6, C₆₆ = 36.7, C₁₅ = −14.0, C₂₅ = −8.4, C₃₅ = −6.2, C₄₆ = 10.6 (atoms relaxed under strains of about 1%, x along a and y in the plane of a and b). Hill's mean of those gives a bulk modulus of 95.5 GPa and a shear modulus of 31.3 GPa. These numbers may be far off, and don't count as results."]}, "run_times": {"this_property": ["r²SCAN relaxation in a fixed cell for the elastic constants, 8 runs (20 atoms, 80 k-points): from 10 s (6 steps) to 60 s (9 steps) on 16 vCPUs, summing to 3.4 min."]}}